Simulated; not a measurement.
{"formula": "C10H8N6Se2Zn", "space_group": "Cmce", "property": "point defect", "of": {"defect": "S on N's site", "site": ["N", "8f", 0, 0.1021, 0.86]}, "method": {"name": "HSE06 supercell at one k-point, with the atoms held where r²SCAN+rVV10 left them after a search in PBEsol, and corrected for its size", "program": "VASP 6.6.1, with our DFT code for the band gap and the permittivities, and pydefect 0.10.1 for the correction"}, "notes": ["Charges from +1 to −1 were calculated, in a supercell of 108 atoms whose images lie 9.4 Å apart. There, at one mean-value k-point, away from Γ, VASP relaxed eleven defect structures with PBEsol, and then, with r²SCAN+rVV10, the best at each charge that the defect held. A relaxation stops, often at its first step in the second functional, once it is predicted to gain under 4 meV more in the first or 8 meV in the second, and that gain is counted. One that runs out of steps may have up to 50 meV left. The size correction (after Kumagai and Oba) uses a static permittivity of 3.9 to 5.6 by axis. Of two sites it is on the one that is lowest at a charge of +1, by 0.49 eV in PBEsol. Its other charges were started only there, and on another site its levels may differ.", "Only the nearest neighbours are listed, so longer bonds may be left out.", "The remaining notes are on the crystal's structure and ground state.", "The gap in r²SCAN+rVV10 is typically 20 to 30% too narrow, by our tests."], "caution": "Some of these results are doubtful; see the notes after them.", "values": {"host_band_gap_eV": 3.03, "stable_charges": [1, -1], "further_charges_may_be_stable": true, "transition_levels": [{"charges": "+1/-1", "above_valence_band_eV": 1.93, "below_conduction_band_eV": 1.1}]}, "structure": {"cell": {"a": 9.405, "b": 15.651, "c": 8.78}, "sites": [["Zn", "4a", 0, 0, 0], ["C", "8e", 0.25, 0.0254, 0.25], ["C", "8e", 0.25, 0.1962, 0.25], ["C", "8f", 0, 0.1194, 0.7293], ["C", "16g", 0.1728, 0.15, 0.1445], ["N", "8f", 0, 0.1021, 0.86], ["N", "16g", 0.1672, 0.0645, 0.1482], ["H", "8e", 0.25, 0.2654, 0.25], ["H", "8e", 0.25, 0.4563, 0.25], ["H", "16g", 0.1129, 0.1814, 0.0553], ["Se", "8f", 0, 0.1435, 0.5339]], "relaxed_in": "r²SCAN+rVV10", "starting_structure": "a measured one from the Crystallography Open Database"}, "ground_state": {"method": "r²SCAN+rVV10", "program": "our DFT code", "energy_above_hull_meV_per_atom": 270, "magnetic_order": "none"}, "notes_on_the_results": {"notes": ["VASP then ran HSE06 on three of the defect's structures and on the perfect cell, with the atoms held. Those are the states that were stable in r²SCAN or might become so, and the hybrid hasn't tested any other charge. The valence-band top is the perfect cell's highest level, moved by r²SCAN's step from its k-point to the true top, and the gap of 3.0 eV is HSE06's by our DFT code.", "As the Fermi level rises through the gap, the defect's charge goes from +1 to −1. (+1/−1) lies 1.93 eV above the valence-band top and 1.10 eV below the conduction-band bottom. It takes more than one electron at once, but there the charge 0 lies 0.04 eV higher, so near that a negative U isn't shown.", "Counting from the valence-band top, the study from r²SCAN+rVV10's energies, in the same gap, has (+1/0) at 1.51 eV; (0/−1) unsettled at 2.32 eV. That study's energy at a charge of 0 isn't plain r²SCAN's, whose self-interaction tends to spread a carrier. The trapped electron's energy is taken from its orbital, as calculated in the same structure without that carrier.", "At a charge of +1, it has 1 C at 1.57 Å, where N had 1 C at 1.18 Å, and lies 0.7 Å off the site, and one Se atom has moved 1.3 Å off its site. At a charge of −1, it has 1 C at 1.70 Å, where N had 1 C at 1.18 Å, and lies 0.4 Å off the site, and one C atom has moved 1.3 Å off its site.", "At a charge of −1, HSE06 leaves a force of 1.1 eV/Å, net of any in the perfect cell, on an atom, so that state might gain up to some tenths of an eV by relaxing. With self-interaction taken out, the study in r²SCAN traps an electron 1.52 eV from the conduction-band bottom, at a charge of 0. Methods can differ by half an eV or more on such a carrier, even on one structure.", "HSE06 often makes so wide a gap too narrow, by a few tenths of an eV or, in the widest, by over 2 eV, so levels may lie further from one edge or both than is given, and one just inside the true gap may be missed.", "The remaining notes are on the crystal's structure and ground state.", "Its volume ends 6% smaller and its cell's b ends 6% shorter than in the measured structure from which it began. The calculation leaves out thermal and zero-point expansion."], "on_the_method": {"known_error": "Twenty donors' levels were 0.13 eV from measured ones on average, but the eight deeper than 0.1 eV were 0.3 off and the worst 1.2."}}, "run_times": {"this_property": ["Our DFT code, r²SCAN single point (54 atoms, 16 k-points): 18 s on 4 vCPUs (AMD EPYC).", "Our DFT code, r²SCAN single point (54 atoms, 72 k-points): 13 s on 16 vCPUs (AMD EPYC).", "Our DFT code, r²SCAN single point with band energies, 3 runs (54 atoms): from 12 s (36 k-points, bands at 4 k-points) to 19 s (16 k-points, bands at 59 k-points) on 16 vCPUs (AMD EPYC), summing to 48 s.", "Our DFT code, HSE06 single point with band energies (54 atoms, 3×3×3 k-mesh, bands at 4 k-points): 4.2 min on 32 vCPUs (AMD EPYC).", "Our DFT code, r²SCAN DFPT Γ-point phonons, permittivity and Born charges with their ground state (54 atoms, 3×3×3 k-mesh, further k-points of its own for the field's response): 2.5 min on 16 vCPUs (AMD EPYC).", "pydefect, finite-size charge corrections, 25 runs: 2 to 5 s each on 4 vCPUs, summing to 78 s.", "Its runs, timed or not, include those on the perfect crystal, and the semilocal search for the defect's structures."]}}